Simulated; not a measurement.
{"title": "Diffusion of Zn through β-W, by vacancies", "series": ["Guests in β-W, on the host's site", "Zn in elemental metals, on the host's site"], "method": "Plane-wave PAW DFT in our DFT code, in a neutral periodic cell of the ideal crystal, of fixed size, at 0 K, with no zero-point energy or spin–orbit coupling. The learned potential PET-OMat-S 1.0 proposed starting structures, and gives none of the values. r²SCAN relaxed them with quicker settings: a 2×2×2 k-mesh, a smearing of 0.2 eV, coarser grids, larger cores for a host's late metals, and plane waves that fade out around 390 eV. r²SCAN's energies are single points at those structures, on a 5×5×5 mesh (interpolated from a coarser one) with that cutoff at 390 eV and a search for lower electronic and magnetic states, and are extrapolated from a smearing of 0.1 eV to none. PBEsol, RPBE and optB86b-vdW gave single points on the coarse mesh, with spin only where r²SCAN has moments and with those structures stretched to each one's own lattice, and take r²SCAN's correction for the mesh.", "search": "The potential found 16 forms and tried 53 paths between them. r²SCAN then made 21 relaxations, screened the saddles that could matter by single points, and made 8 climbing-image elastic bands, from bent starts. No saddle's vibrations were calculated. The search allows one vacancy, within 5.1 Å of the guest, and at most one host atom on a wrong site, so it leaves out clusters of vacancies. This is diffusion through the perfect lattice, while in a real film grain boundaries are often much faster.", "definitions": "The migration barrier is the highest saddle of the lowest path found on which the guest can travel without end, over the defect's lowest form. The pair has to travel as a whole, so the vacancy must also get round the guest, or leave it and come back. A binding energy is positive where the two attract. The activation energies are the highest saddle over the lone guest on its site, with and without the cost of making the vacancy, and hold at low temperature while few guests are paired. But where a vacancy costs less than the binding energy, most guests on these sites are paired in equilibrium, so the one with equilibrium vacancies counts from the pair, and equals the migration barrier. Clusters aren't allowed for. A guest that prefers another sort of site has to pay that difference too. A removed host atom joins the host. A relaxation volume is by how much the defect would swell a free crystal, and directions are on the conventional cell's three axes.", "known_errors": "Against measurements, the main method's activation energies were 7% off on average (0.23 eV, and at worst 32% too low, for Pt in Pt) for self-diffusion in 9 metals, and 6% off on average (0.22 eV, and at worst 17% too high, for Al in Zr) for 14 solutes in Ni, W, Ti and Zr. Differences between guests in one host were off by 0.28 eV, which is 74% of their mean size, and 10 of the 11 over 0.3 eV had the right sign. That misses our mark for the differences. The barrier wasn't checked apart from the other terms. In tests, a final mesh 1.6 times as dense moved 9 barriers by 0.01 eV on average (0.4% of their size, and 0.03 eV at most), and 21 vacancies' formation energies by 0.03 eV on average (1.4% of their size, and 0.13 eV at most). Cells of twice the size moved 14 barriers by 0.09 eV on average (3.0% of their size, and 0.39 eV at most), and 12 vacancies' formation energies by 0.07 eV on average (2.3% of their size, and 0.29 eV at most). VASP in our DFT code's place moved 7 barriers by 0.01 eV on average (0.3% of their size, and 0.02 eV at most), and 4 vacancies' formation energies by 0.01 eV on average (0.3% of their size, and 0.02 eV at most). The search can miss a lower path or form. Of 53 routes that a test searched again, twice as hard and with other potentials, 4 ended with a saddle or a resting form over 0.1 eV lower, and 2 with one that much higher, by up to 23% of the barrier. Binding energies are less sure in proportion. The denser mesh moved 7 of them by 0.03 eV on average (9% of their size, and 0.06 eV at most), and the larger cells moved 10 by 0.04 eV (10%, and 0.14 eV at most).", "host": {"name": "β-W", "structure": "A15 (the β phase)", "space_group": "Pm-3n (223)", "r²SCAN lattice constants, Å": [5.054, 5.054, 5.054], "r²SCAN bulk modulus, GPa": 314, "supercell": "128 sites, at least 14.29 Å from their images"}, "values": {"migration barrier, eV": {"r²SCAN": 3.07, "PBEsol": 2.89, "RPBE": 2.85, "optB86b-vdW": 2.8}, "vacancy's formation energy, eV": {"r²SCAN": 3.76, "PBEsol": 3.75, "RPBE": 3.47, "optB86b-vdW": 3.61}, "activation energy with equilibrium vacancies, eV": {"r²SCAN": 6.61, "PBEsol": 6.46, "RPBE": 6.1, "optB86b-vdW": 6.23}, "binding energy of the lowest pair, eV": {"r²SCAN": 0.22, "PBEsol": 0.18, "RPBE": 0.21, "optB86b-vdW": 0.18}, "activation energy at a fixed concentration of vacancies, eV": {"r²SCAN": 2.85, "PBEsol": 2.71, "RPBE": 2.64, "optB86b-vdW": 2.62}, "directions": "That barrier is for travel in all three dimensions."}, "rates": {"about": "Each is log₁₀ of a rate in s⁻¹, as ν exp(−E/kT) with that functional's energy. ν is 2.9 THz, the frequency in a sine-shaped well of the limiting hop's r²SCAN height, length and mass. That leaves out the entropy and the number of equivalent hops, which can add two or more decades, and an error of 0.1 eV is 0.75 decades at 400 °C.", "one pair's passages over the highest saddle": {"100 °C": {"r²SCAN": -28.9, "PBEsol": -26.6, "RPBE": -26.0, "optB86b-vdW": -25.4}, "400 °C": {"r²SCAN": -10.5, "PBEsol": -9.2, "RPBE": -8.9, "optB86b-vdW": -8.5}, "800 °C": {"r²SCAN": -1.9, "PBEsol": -1.1, "RPBE": -0.9, "optB86b-vdW": -0.7}}, "one guest atom's, with equilibrium vacancies": {"100 °C": {"r²SCAN": -76.8, "PBEsol": -74.8, "RPBE": -70.0, "optB86b-vdW": -71.7}, "400 °C": {"r²SCAN": -37.0, "PBEsol": -35.9, "RPBE": -33.2, "optB86b-vdW": -34.2}, "800 °C": {"r²SCAN": -18.6, "PBEsol": -17.9, "RPBE": -16.2, "optB86b-vdW": -16.8}}}, "the lowest form, in r²SCAN": {"form": "The guest is on a site of W, 0.03 Å from its centre. Empty site: W (2.8 Å from the guest).", "guest's nearest atoms' distances, Å": {"W": [2.75, 2.79, 2.79, 2.8, 2.8, 2.81, 2.81, 2.82, 2.82, 2.83, 2.84]}, "guest's Bader charge, e": -0.3, "guest's Bader volume, Å³": 13.9, "guest's moment, μB": 0.0, "relaxation volume, Å³": -9.4, "atoms around the guest (x y z from it, Å)": "W -1.14 0.00 2.51; W 2.48 1.28 0.00; W 2.48 -1.28 0.00; W -0.03 2.49 -1.28; W -0.03 -2.49 -1.28; W -2.51 -1.27 -0.02; W -2.51 1.27 -0.02; W 1.24 0.00 -2.53; W -0.04 -2.54 1.24; W -0.04 2.54 1.24; W -1.29 0.00 -2.53"}, "the highest saddle, in r²SCAN": {"on a hop in which": "an atom of W moves 2.72 Å", "that atom's nearest atoms' distances, Å": {"W": [2.49, 2.59, 2.7, 2.81, 3.07, 3.08], "Zn": [2.77]}, "guest's nearest atoms' distances, Å": {"W": [2.54, 2.54, 2.64, 2.75, 2.77, 2.81, 2.85, 2.89, 2.92, 3.04, 3.1]}, "guest's Bader charge, e": -0.15, "guest's Bader volume, Å³": 12.4, "guest's moment, μB": 0.0, "relaxation volume, Å³": -8.5, "atoms around the guest (x y z from it, Å)": "W 2.53 -0.09 -0.29; W -2.52 -0.13 -0.35; W -1.30 -0.11 2.29; W 1.26 2.42 -0.26; W 0.02 -0.87 -2.63; W 1.21 -2.52 -0.33; W 1.25 1.17 2.27; W -1.26 2.40 1.01; W 1.24 -1.37 2.25; W -1.25 2.31 -1.53; W -1.29 -2.63 1.04; W 1.36 1.22 -2.81; W -1.40 -2.72 -1.49"}, "path": {"about": "Energies here are r²SCAN's with the quicker settings, over form A, which is the lowest with the final ones. These hops can be repeated without end, and each round advances the guest by 2.53 Å along [0 1 0] on average.", "forms": {"A": {"energy, eV": 0.0, "form": "The guest is on a site of W, 0.03 Å from its centre. Empty site: W (2.8 Å from the guest)."}, "B": {"energy, eV": 0.14, "form": "The guest is on a site of W, 0.02 Å from its centre. Empty site: W (4.5 Å from the guest)."}, "C": {"energy, eV": 0.53, "form": "The guest is on a site of W, 0.02 Å from its centre. Empty site: W (4.4 Å from the guest)."}, "D": {"energy, eV": 1.02, "form": "The guest is on a site of W, 0.2 Å from its centre. Empty site: W (2.6 Å from the guest)."}, "E": {"energy, eV": 0.67, "form": "The guest is on a site of W, 0.04 Å from its centre. Empty site: W (3.1 Å from the guest)."}}, "hops": [{"from": "A", "to": "B", "in which": "an atom of W moves 2.22 Å", "top, eV": 2.17}, {"from": "B", "to": "C", "in which": "an atom of W moves 2.7 Å", "top, eV": 3.02}, {"from": "C", "to": "B", "in which": "an atom of W moves 2.7 Å", "top, eV": 3.02}, {"from": "B", "to": "A", "in which": "an atom of W moves 2.22 Å", "top, eV": 2.17}, {"from": "A", "to": "D", "in which": "the guest moves 2.61 Å", "top, eV": 1.51}, {"from": "D", "to": "E", "in which": "an atom of W moves 2.72 Å", "top, eV": 3.09}, {"from": "E", "to": "E", "in which": "the guest moves 3.15 Å", "top, eV": null, "note": "Its top wasn't converged in DFT, but was judged to lie below the highest."}, {"from": "E", "to": "D", "in which": "an atom of W moves 2.72 Å", "top, eV": 3.09}, {"from": "D", "to": "A", "in which": "the guest moves 2.61 Å", "top, eV": 1.51}]}, "run_times": ["r²SCAN relaxation of the perfect supercell, in our DFT code (128 atoms): 149 s on 16 vCPUs (AMD EPYC).", "r²SCAN single points at the full cutoff, on the fine mesh with a search for lower electronic states, and on the coarse mesh, in our DFT code, 2 runs (127 to 128 atoms): 1,585 to 1,845 s each on 16 vCPUs (AMD EPYC).", "single points in PBEsol, RPBE, optB86b-vdW, in our DFT code, 2 runs (127 to 128 atoms): 244 to 515 s each on 8 vCPUs (AMD EPYC, Intel Xeon).", "relaxations of a reference crystal or molecule in each functional, in our DFT code, 6 runs (1 to 8 atoms): 4 to 27 s each on 8 vCPUs (AMD EPYC, Intel Xeon).", "a search for forms and paths with the learned potential PET-OMat-S 1.0, which only proposes structures (127 atoms): 381 s on 8 vCPUs (AMD EPYC).", "a stretch of the search for the lowest path, which is many r²SCAN relaxations and elastic bands, in our DFT code (127 atoms): 284 s on one H100.", "r²SCAN single points at the full cutoff, on the fine mesh with a search for lower electronic states, and on the coarse mesh, in our DFT code, 6 runs (127 to 128 atoms): 39 to 45 s each on one H100.", "single points in PBEsol, RPBE, optB86b-vdW, in our DFT code, 2 runs (127 to 128 atoms): 11 to 33 s each on one H100.", "a search for single sites' forms with the learned potential PET-OMat-S 1.0, which only proposes structures, 2 runs (127 to 128 atoms): 94 to 519 s each on 4 vCPUs (AMD EPYC).", "r²SCAN relaxations of one site, in our DFT code, 2 runs (127 to 128 atoms): 562 to 580 s each on 8 vCPUs (AMD EPYC 9755, Intel Xeon)."]}